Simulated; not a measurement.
{"formula": "PtAl6Si2", "space_group": "P-62m", "property": "orbital make-up of the electronic states", "method": {"name": "r²SCAN, with Löwdin's projections of the states", "program": "our DFT code", "known_error": "In our tests on 61 crystals, our DFT code and VASP agreed within 0.05 eV on a centre and 1 point on a share nine times in ten, but another choice of orbitals often changes a share by 10 to 60% of itself, and typically moves a centre by 0.1 eV, or by 0.3 for an early metal's d and 0.7 for a metal's p."}, "notes": ["Our DFT code projects the states on free atoms' orbitals, made orthogonal by Löwdin's method, and our own script averages over energy, so counts and shares are approximate.", "A shell's centre is the mean energy of the middle 80% of its filled states, over all its element's atoms, and its marks are the means around their 10% and 90% points. Its count includes its share of the bonds, so a formally empty shell has one too.", "Energies are from the Fermi level, and states are counted down to −12 eV, or −17 for Al 3p and Si 3p. A shell may have gaps between its marks, so its centre is a mean and needn't be a level. Weight in a distant band can pull a mark far out, and the centre too.", "Densities of states are of both spins, and are converged to about 5%, except beside narrow peaks and in dips. Those at the Fermi level are averaged over about 0.1 eV, so beside a steep edge they take in its tail.", "The rest of the states lies in shells that aren't named, such as most elements' outer s, or in no orbital, as between the atoms. Most metals' empty p shells aren't projected on, so their neighbours' counts and shares take in part of that weight.", "These states are calculated without spin–orbit coupling, which would split Pt 5d."], "structure": {"cell": {"a": 6.637, "c": 3.793}, "sites": [["Pt", "1a", 0, 0, 0], ["Al", "3f", 0.3911, 0, 0], ["Al", "3g", 0.7411, 0, 0.5], ["Si", "2d", "1/3", "2/3", 0.5]], "relaxed_in": "r²SCAN", "starting_structure": "a calculated one from the Alexandria database"}, "values": {"filled_shells": {"Pt 5d": {"electrons_per_atom": 9.0, "centre_eV": -5.39, "lower_mark_eV": -6.8, "upper_mark_eV": -3.4}, "Al 3p": {"electrons_per_atom": 1.9, "centre_eV": -5.2, "lower_mark_eV": -10.3, "upper_mark_eV": -1.2}, "Si 3p": {"electrons_per_atom": 3.1, "centre_eV": -4.14, "lower_mark_eV": -8.1, "upper_mark_eV": -1.4}}, "states_at_the_fermi_level_per_eV_per_atom": 0.23, "mean_states_per_eV_per_atom_in_ranges_from_the_fermi_level": {"−1.5 to 0 eV": 0.24, "−0.3 to 0 eV": 0.23, "0 to 0.3 eV": 0.27, "0 to 1.5 eV": 0.39}, "shares_at_the_fermi_level_percent": {"Al 3p": 46, "Si 3p": 10, "Pt 5d": 5, "the rest": 39}, "states_at_the_fermi_level_per_eV_per_atom_of_its_element": {"Pt 5d": 0.1, "Al 3p": 0.16, "Si 3p": 0.1}}, "ground_state": {"method": "r²SCAN", "program": "our DFT code", "energy_above_hull_meV_per_atom": 93, "magnetic_order": "none"}, "notes_on_the_results": {"notes": ["Within 1.5 eV of the Fermi level the density of states, per eV and atom and averaged over about 0.1 eV, is highest (0.46) at the upper end of that range. Within 1.5 eV of the Fermi level it is lowest (0.17) at −0.60 eV."]}, "run_times": {"this_property": ["Our DFT code, r²SCAN single point with density of states (9 atoms, 324 k-points, 2,448-point k-mesh for the density of states): 12 s on 16 vCPUs (AMD EPYC)."]}}